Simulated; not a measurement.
{"formula": "Tb3FeGaS7", "space_group": "P6_3", "property": "spontaneous polarisation and its reversal", "method": {"name": "r²SCAN, by the Berry phase along a path from a relaxed non-polar structure, at 0 K", "program": "Our DFT code, with our own scripts for that structure, the path, the branch and the barrier", "known_error": "The error of these figures isn't known, since our tests against measurement counted no such run."}, "notes": ["Of six far references that were found, DFT was given only the two that a learned potential, PET-OMat, chose after relaxing each itself. No value here is the potential's.", "References were sought only in the crystal's primitive cell. An antipolar order that needs a larger cell wasn't tried, and could lie far lower, even below the crystal.", "The search can miss a real ferroelectric, as in our tests it did NaNO₂, which reverses by turning its groups.", "The remaining notes are on the crystal's structure and ground state.", "Tb is calculated as trivalent, with its 4f electrons held in the core, so their moment and levels are left out. Its PAW file is pslibrary's, regenerated with an added f projector that was set by agreement with VASP.", "r²SCAN can choose the wrong magnetic order, or give one to a crystal that really has none."], "caution": "Some of these results are doubtful; see the notes after them.", "values": {"spontaneous_polarisation_μC_per_cm2": null, "switching_barrier_upper_bound_meV_per_atom": null, "polar_well_depth_upper_bound_meV_per_atom": null, "ideal_switching_field_upper_bound_MV_per_cm": null}, "structure": {"cell": {"a": 9.642, "c": 6.147}, "sites": [["Tb", "6c", 0.1547, 0.3772, 0], ["Fe", "2a", 0, 0, 0.3263], ["Ga", "2b", "1/3", "2/3", 0.4248], ["S", "2b", "1/3", "2/3", 0.7899], ["S", "6c", 0.0891, 0.5685, 0.2682], ["S", "6c", 0.1022, 0.2375, 0.5858]], "relaxed_in": "r²SCAN", "starting_structure": "a measured one from the Crystallography Open Database"}, "ground_state": {"method": "r²SCAN", "program": "our DFT code", "energy_above_hull_meV_per_atom": 12, "magnetic_order_without_4f_moments": "antiferromagnetic", "kind_of_order_is_decided_in_this_method": false}, "notes_on_the_results": {"notes": ["This run failed a check, so its figures are only in these notes, as calculated, and aren't given as values. The route that was found is so long and so high that it says little of the crystal's own polarisation.", "The polarisation came out as 34.8 μC/cm², along −c. The polarisation is the change from the reference, a non-polar structure halfway to the reversed crystal, on the one branch that the Berry phase follows over 10 points of a path from there to the crystal, which are interpolated and not relaxed. It is the charge that this route carries, and one that moves other atoms, or turns whole molecules, can give another size or the opposite sign.", "Relaxed with its symmetry held, the reference has space group P-1, and came out 209 meV per atom above the crystal.", "With its own axes and origin, it has a = 6.45 Å, b = 9.224 Å, c = 9.446 Å, alpha = 62.25°, beta = 88.66° and gamma = 84.89°, with Tb at 2i (0.1804, 0.7906, 0.8003), Tb at 2i (0.3026, 0.8223, 0.3965), Tb at 2i (0.3097, 0.3646, 0.8235), Fe at 1a (0, 0, 0), Fe at 1d (0.5, 0, 0), Ga at 2i (0.2484, 0.4363, 0.2391), S at 1b (0, 0, 0.5), S at 1c (0, 0.5, 0), S at 1e (0.5, 0.5, 0), S at 1h (0.5, 0.5, 0.5), S at 2i (0.0502, 0.6034, 0.619), S at 2i (0.207, 0.1093, 0.1156), S at 2i (0.2565, 0.7339, 0.1398), S at 2i (0.2929, 0.0979, 0.7682) and S at 2i (0.4635, 0.199, 0.3645).", "From the reference to the crystal, the crystal's sites move along the polarisation by Tb +0.31, Fe −0.16, Ga +0.77, S1 +0.11, S2 +0.18 and S3 −0.22 Å, measured from the mean of the S atoms. The largest shift in any direction is 1.42 Å, of Ga.", "Barrier to reversal: 209 meV per atom, since the reference is the top of the path. Another route could be easier.", "Ideal switching field: 106 MV/cm, from the path's steepest slope of the energy against the polarisation, with the whole crystal turning over at once. Real crystals switch at far lower fields, by moving the walls between domains, if they don't break down first.", "The path has a gap at every point that was calculated, and the reference's is 0.49 eV.", "Another reference, in space group P-1, lies 228 meV per atom above the crystal. Its unrelaxed path's barrier is 340 meV per atom. By that route the polarisation would be 54.7 μC/cm² along −c, since other atoms end in other places, and so more or less charge is carried across the crystal.", "The search found only far references, which take a large shear, or a shift of over 1.2 Å for some atom or 0.56 Å as a root mean square. A real crystal may well not switch by so long a route.", "The remaining notes are on the crystal's structure and ground state.", "The magnetic order is undecided, since the states that were compared may fill their orbitals differently.", "A distortion to a lower symmetry strains the crystal by up to 0.5% and shifts atoms by up to 0.04 Å, which is averaged out in the structure that is given.", "Without a U, the gap in r²SCAN of a compound with moments on an open d shell can be several times too narrow."]}, "run_times": {"this_property": ["The learned potential PET-OMat, screening of polarisation-switching paths (24 atoms, 6 paths): 24 s on 4 vCPUs (Intel Xeon).", "Our DFT code, r²SCAN relaxation, 4 runs (24 atoms, 45 k-points, spin-polarised): from 28 s (2 steps) to 3.2 min (15 steps) on 16 vCPUs (AMD EPYC), summing to 5.7 min.", "Our DFT code, r²SCAN single point, 2 runs (24 atoms, spin-polarised): 52 s (80 k-points) and 73 s (96 k-points) on 16 vCPUs (AMD EPYC).", "Our DFT code, r²SCAN single point with band energies, 5 runs (24 atoms, spin-polarised): from 43 s (80 k-points, bands at 15 k-points) to 2.4 min (96 k-points, bands at 184 k-points) on 16 vCPUs (AMD EPYC), summing to 7.2 min.", "Our DFT code, r²SCAN single point with Berry-phase polarisation, 29 runs (24 atoms, 36 k-points, spin-polarised): 26 to 57 s each on 16 vCPUs (AMD EPYC), summing to 18 min.", "Together these used 8.9 vCPU-hours."]}}